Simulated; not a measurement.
{"formula": "La2Ir2Ag", "space_group": "Immm", "property": "plasma frequency and Fermi velocity", "method": {"name": "r²SCAN", "program": "The DFT code and BoltzTraP2 26.3.1", "known_error": "In our tests on 28 metals, its plasma frequencies missed the measured ones by 13% in the median and were mostly too high, most of all in the magnets Fe and FeSn, at 1.7 and 2.6 times the measured."}, "notes": ["BoltzTraP2 interpolated the bands from 298 irreducible k-points. The sums over the Fermi surface are at 300 K, without spin–orbit coupling. The plasma frequency is Drude's, unscreened. All electrons are taken to have one mean free path λ, which isn't calculated. Correlations that make electrons heavier are left out."], "values": {"plasma_frequency_eV": 3.69, "rms_fermi_velocity_1e5_m_per_s": 4.38, "resistivity_times_mean_free_path_1e-16_ohm_m2": 18.0, "lowest_plasma_frequency_eV": 3.39, "highest_plasma_frequency_eV": 4.09, "resistivity_times_mean_free_path_along_best_axis_1e-16_ohm_m2": 14.4, "resistivity_times_mean_free_path_along_worst_axis_1e-16_ohm_m2": 22.3}, "structure": {"cell": {"a": 4.585, "b": 5.909, "c": 8.411}, "sites": [["La", "4i", 0, 0, 0.2925], ["Ir", "4g", 0, 0.278, 0], ["Ag", "2b", 0, 0.5, 0.5]], "relaxed_in": "r²SCAN", "starting_structure": "a calculated one from the Alexandria database"}, "ground_state": {"method": "r²SCAN", "program": "dft", "energy_above_hull_meV_per_atom": 57, "magnetic_order": "none"}, "notes_on_the_results": {"notes": ["The plasma frequency is 4.09 eV along c, 3.55 along a and 3.39 along b, with a root mean square of 3.69. On their own k-mesh, these sums have 0.62 states per eV and atom at the Fermi level.", "The resistivity times λ is 14.4 × 10⁻¹⁶ Ω m² along c, 19.2 along a and 22.3 along b, with a harmonic mean of 18.0."]}, "run_times": {"this_property": ["r²SCAN single point with band energies, 2 runs (5 atoms, 576 k-points): 19 s (bands at 110 k-points) and 24 s (bands at 298 k-points) on 4 vCPUs (AMD EPYC).", "r²SCAN single point with band energies (5 atoms, 576 k-points, bands at 320 k-points): 12 s on 16 vCPUs (AMD EPYC).", "BoltzTraP2, band interpolation and Boltzmann transport, 2 runs (5 atoms): 6 s (4 bands, 110 irreducible k-points) and 6 s (5 bands, 298 irreducible k-points) on 4 vCPUs (Intel Xeon).", "Together these used 6.9 vCPU-minutes."]}}